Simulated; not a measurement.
{"formula": "GaP", "space_group": "F-43m", "property": "band gap", "method": {"name": "HSE06, without phonons or spin–orbit coupling, but for the values that name the coupling", "program": "dft", "known_error": "In our tests on 150 semiconductors to which it gave 1 to 4 eV, HSE06 missed the measured gap by 0.3 eV on average, and was up to about 1 eV too narrow in ionic ones."}, "notes": ["HSE06's band edges were sought on its k-mesh, at points where the ground state's bands lie at or near their edges, and where its own levels pointed to a narrower gap. So a place that symmetry doesn't fix is usually taken from those bands, and is only rough.", "Coordinates of k are in the reciprocal axes of the conventional cell."], "values": {"band_gap_eV": 2.26, "gap_type": "indirect", "valence_top_at": "Γ", "conduction_bottom_at": "near k = (0.85, 0, 0)", "least_direct_gap_eV": 2.8, "least_direct_gap_at": "Γ", "band_gap_with_spin_orbit_eV": 2.23}, "measured": ["The measured band gap is 2.35 eV, an indirect gap, at 1.3 K, taken here to be of the form with space group F-43m (quoted by Meyer, thesis, 2003).", "The measured least direct gap is 2.76 eV, at room temperature, by spectroscopic ellipsometry, on an epitaxial layer (Bushell et al., Scientific Reports, 2019).", "The measured spin–orbit splitting of the valence-band top is 0.08 eV, at room temperature, by spectroscopic ellipsometry, on a film (Bushell et al., Scientific Reports, 2019).", "A measured gap includes the effects of vibrations and of spin–orbit coupling, which usually narrow it, and an optical one is lower again by the exciton's binding. Where the gap is indirect, a value that isn't said to be direct or indirect may be the lowest direct gap.", "Measured: band gap 2.26 eV (approximate).", "Measured: band gap 2.3 eV (p-type).", "Measured: band gap 2.25 eV (zincblende, indirect).", "Measured: smallest direct gap 2.9 eV (sphalerite).", "Measured: smallest direct gap 2.88 eV.", "Measured: smallest direct gap 2.8 eV."], "structure": {"cell": {"a": 5.451}, "sites": [["Ga", "4a", 0, 0, 0], ["P", "4c", 0.25, 0.25, 0.25]], "relaxed_in": "r²SCAN", "starting_structure": "a measured one from the Crystallography Open Database"}, "ground_state": {"method": "r²SCAN", "program": "dft", "energy_above_hull_meV_per_atom": 0, "band_gap_eV": 1.84, "magnetic_order": "none"}, "notes_on_the_results": {"notes": ["The gap with spin–orbit coupling is HSE06's, less the 0.03 eV that the coupling takes from the gap in r²SCAN on this structure."]}, "run_times": {"this_property": ["HSE06 single point with band energies (2 atoms, 6×6×6 k-mesh, bands at 2 k-points): 9 s on 16 vCPUs (Intel Xeon).", "r²SCAN+SOC single point with band energies (2 atoms, 6×6×6 k-mesh, with a search for the band edges): 10 s on 4 vCPUs (Intel Xeon).", "Together these used 3.1 vCPU-minutes.", "Of these, the runs added for a study of the band edges with spin–orbit coupling used 40 vCPU-seconds."]}}